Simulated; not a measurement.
{"formula": "KZn2(HPO4)(PO4)", "space_group": "P-1", "property": "band gap under pressure", "method": {"name": "r²SCAN, from cells of slightly less and more volume with the shape and atoms relaxed, at 0 K", "program": "dft", "known_error": "In our tests of r²SCAN on nine mostly stiff crystals without moments, the gap's dE/d ln V was on average 1.0 eV from the measured one and its dE/dP 7 meV per GPa, though a soft crystal's error per GPa can be many times that."}, "notes": ["The remaining notes are on the crystal's structure and ground state.", "The gap in r²SCAN is typically 20 to 30% too narrow, by our tests."], "values": {"gap_slope_with_pressure_meV_per_GPa": 54.0, "gap_slope_with_log_volume_eV": -2.38, "least_direct_gap_slope_with_log_volume_eV": -2.5, "hydrostatic_bulk_modulus_GPa": 44.0}, "structure": {"cell": {"a": 5.2, "b": 8.848, "c": 9.453, "alpha": 97.1, "beta": 101.8, "gamma": 107.02}, "sites": [["K", "2i", 0.0939, 0.3026, 0.3201], ["Zn", "2i", 0.1858, 0.8868, 0.109], ["Zn", "2i", 0.2752, 0.3843, 0.7643], ["H", "2i", 0.4645, 0.9237, 0.606], ["P", "2i", 0.3514, 0.7503, 0.3961], ["P", "2i", 0.4126, 0.2452, 0.0532], ["O", "2i", 0.0871, 0.6073, 0.3299], ["O", "2i", 0.2134, 0.2332, 0.8991], ["O", "2i", 0.2451, 0.1129, 0.1211], ["O", "2i", 0.3142, 0.7758, 0.9657], ["O", "2i", 0.3471, 0.8095, 0.5606], ["O", "2i", 0.3599, 0.8921, 0.3161], ["O", "2i", 0.3913, 0.3006, 0.5967], ["O", "2i", 0.464, 0.4067, 0.1514]], "relaxed_in": "r²SCAN", "starting_structure": "a measured one from the Crystallography Open Database"}, "ground_state": {"method": "r²SCAN", "program": "dft", "energy_above_hull_meV_per_atom": 0, "band_gap_eV": 4.7, "magnetic_order": "none"}, "notes_on_the_results": {"notes": ["With 2% less and more volume (steps of 0.02 in ln V), and the shape and atoms relaxed, the pressure changes by +0.92 and −0.84 GPa, which is a bulk modulus of 44.0 GPa. Each 1% of volume changes a by 0.33%, b by 0.40% and c by 0.32%, and the angles too.", "The r²SCAN gap changes by +47 meV when squeezed and by −48 meV when stretched, so dE/d ln V is −2.38 eV and dE/dP is 54.0 meV per GPa.", "The least direct gap changes by +50 meV when squeezed and by −50 meV when stretched, so its dE/d ln V is −2.50 eV and its dE/dP is 56.8 meV per GPa."]}, "run_times": {"this_property": ["r²SCAN relaxation in a fixed cell, 7 runs (28 atoms, 112 k-points): from 26 s (2 steps) to 60 s (7 steps) on 16 vCPUs (AMD EPYC), summing to 5.5 min.", "r²SCAN relaxation in a fixed cell, 4 runs (28 atoms, 112 k-points): from 24 s (2 steps) to 42 s (6 steps) on 16 vCPUs (AMD EPYC), summing to 2.2 min.", "r²SCAN single point with band energies, 3 runs (28 atoms, 24 k-points, bands at 46 k-points): 11 to 13 s each on 16 vCPUs (AMD EPYC), summing to 36 s.", "Together these used 2.2 vCPU-hours."]}}